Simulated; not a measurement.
{"formula": "La5SnGe2", "space_group": "I4/mcm", "property": "relaxed structure and formation energy", "method": {"name": "r²SCAN", "program": "dft", "known_error": "On alloys and other crystals with few anions or none in our tests, it missed measured formation enthalpies by 0.05 eV per atom and volumes by 1.5% on average. Its competing phases and elements may have used any of our builds. Put on one zero, their energies agreed within 0.13 meV per atom in nine of ten, but about one magnetic run in fifty ended in another state."}, "notes": ["The values with spin–orbit coupling rest on a further run, with no atom moved and the spins started along c. All the others leave it out.", "The hull is built from a list of measured and predicted phases of these elements, in the same method. Most of those were relaxed by a learned potential and then loosely by DFT, which in a few left the potential's cell as it was.", "The states at the Fermi level are averaged over about 0.1 eV.", "A label such as La1 counts that element's sites, in the structure's order.", "The formation energy is relative to double hcp La, grey Sn and diamond Ge.", "Our list of phases has no other structure of this formula, so none was compared.", "r²SCAN puts grey tin, the reference for Sn, about 0.1 eV per atom too far below white tin, the metal (against the real difference in Mehl et al., arXiv:2010.07168). So a metal's formation energy can be about 0.1 eV too high for each Sn atom, as our fit to measured intermetallics also finds, with a wide scatter. That changes its energy above the hull only where elemental Sn is a competing phase.", "r²SCAN can give a metal moments that are too large, or that the real one lacks, and can choose the wrong order."], "caution": "Some of these results are doubtful; see the notes after them.", "values": {"formation_energy_eV_per_atom": -0.846, "energy_above_hull_meV_per_atom": 14, "cohesive_energy_eV_per_atom": 4.68, "band_gap_eV": 0.0, "states_at_fermi_level_per_eV_per_atom": 0.86, "unenhanced_sommerfeld_coefficient_mJ_per_K2_per_mol_of_atoms": 2.02, "density_g_per_cm3": 6.3, "volume_Å3_per_atom": 31.59, "magnetic_order": "ferromagnetic", "kind_of_order_is_decided_in_this_method": false, "net_moment_μB_per_formula_unit": 2.75, "formation_energy_with_spin_orbit_eV_per_atom": -0.848, "band_gap_with_spin_orbit_eV": 0.0, "states_at_fermi_level_with_spin_orbit_per_eV_per_atom": 0.85, "dimensions_of_bonding": 3, "is_polar": false, "nearest_neighbours_Å": {"La–Ge": 3.07, "La–Sn": 3.53}, "neighbours": {"La1": "4 Ge at 3.20 Å, 2 Sn at 3.61 Å and 8 La at 3.75 Å", "La2": "3 Ge (1 at 3.07 and 2 at 3.26 Å), 2 Sn at 3.53 Å and 4 La (1 at 3.73, 2 at 3.75 and 1 at 3.84 Å)", "Sn": "10 La (8 at 3.53 and 2 at 3.61 Å)", "Ge": "8 La (2 at 3.07, 2 at 3.20 and 4 at 3.26 Å)"}, "shortest_distances_of_other_pairs_Å": {"Ge–Ge": 3.5}, "lowest_mixture_of_other_formulas": [{"formula": "La5Sn2Ge", "space_group": "Pnma", "share_of_atoms": 0.5, "formation_energy_eV_per_atom": -0.862, "structure_is_by_analogy": true}, {"formula": "La4Ge3", "space_group": "I-43d", "share_of_atoms": 0.292, "formation_energy_eV_per_atom": -0.974, "structure_is_by_analogy": true}, {"formula": "La7Ge3", "space_group": "P6_3mc", "share_of_atoms": 0.208, "formation_energy_eV_per_atom": -0.696, "structure_is_from": "Alexandria"}], "energy_above_that_mixture_meV_per_atom": 14}, "structure": {"cell": {"a": 8.372, "c": 14.426}, "sites": [["La", "4c", 0, 0, 0], ["La", "16l", 0.1576, 0.6576, 0.1406], ["Sn", "4a", 0, 0, 0.25], ["Ge", "8h", 0.3523, 0.8523, 0]], "relaxed_in": "r²SCAN", "before_relaxation": {"source": "a calculated one from the Alexandria database", "space_group": "I4/mcm", "cell": {"a": 8.255, "c": 14.438}, "sites": [["La", "4c", 0, 0, 0], ["La", "16l", 0.1672, 0.6672, 0.1421], ["Sn", "4a", 0, 0, 0.25], ["Ge", "8h", 0.3677, 0.8677, 0]]}}, "notes_on_the_results": {"notes": ["DFT reaches this structure both by itself and after a learned potential has taken the relaxation's first steps. No distortion of lower symmetry was looked for, except any that an order of spins or orbitals brings, so the crystal may be unstable against one.", "A rougher run with slight opposed spins ended close enough in energy to parallel spins that those may not be the lowest, so the kind of order isn't decided.", "The relaxed crystal is itself among the listed phases, one from Alexandria."]}, "run_times": {"relaxation_and_ground_state": ["The learned potential PET-MAD, first guess at the structure, which DFT may not use (16 atoms): 13 s on 4 vCPUs (AMD EPYC).", "r²SCAN single point, 3 runs (16 atoms): from 23 s (5×5×5 k-mesh, light settings) to 28 s (3×3×3 k-mesh, spin-polarised) on 4 vCPUs (AMD EPYC), summing to 75 s.", "r²SCAN single point, 17 runs: from 13 s (16 atoms, 200 k-points) to 2.7 min (32 atoms, 64 k-points, spin-polarised, light settings) on 16 vCPUs, summing to 16 min.", "r²SCAN relaxation, 3 runs (16 atoms): from 8 s (75 k-points, 4 steps) to 27 s (75 k-points, spin-polarised, 5 steps) on 16 vCPUs (AMD EPYC), summing to 58 s.", "r²SCAN single point with band energies (16 atoms, 200 k-points, bands at 61 k-points, spin-polarised): 62 s on 16 vCPUs (AMD EPYC).", "r²SCAN single point with density of states (16 atoms, 75 k-points, 600-point k-mesh for the density of states, spin-polarised): 41 s on 16 vCPUs (AMD EPYC).", "r²SCAN+SOC single point with density of states (16 atoms, 75 k-points, 600-point k-mesh for the density of states): 2.4 min on 16 vCPUs (AMD EPYC).", "Together these used 5.7 vCPU-hours."]}}